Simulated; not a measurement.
{"formula": "FeNi4Rh", "space_group": "P6/mmm", "property": "optical response and colour of a metal", "method": {"name": "r²SCAN", "program": "dft", "known_error": "In our tests on 21 metals, its reflectance near 633 nm missed the measured one by 4 percentage points in the median, but by 19 to 28 in copper, TiN and AuAl₂, and in an earlier test by 38 in VN."}, "notes": ["The spectrum is that of independent particles, without local fields or spin–orbit coupling. The free electrons' damping isn't calculated, but taken as 0.1 eV. The transitions between bands are smeared by 0.1 eV, and their lifetimes, which would smooth peaks and dips, are left out.", "A reflectance is a flat surface's at normal incidence, and the colour is that of its mirror reflection in daylight. They and ε are means over polarisations. The film is free-standing and has that mean ε, and the sunlight is AM1.5G. The sphere is far smaller than the wavelength, and a value for a range is a mean over photon energy.", "These are the figures of the magnetic order that is given, and can change much with that order. The plasma energy and colour can be far off if the moments are false.", "The lowest plasmon is taken as the first energy at which ε₁ rises through zero with an ε₂ under 2, or under 5 if that zero is sharp. The strongest peak of energy loss can lie far higher. Over 8 eV ε₁ often grazes zero, so the plasmon can be many eV wide, and another zero could have counted. Its energy hasn't been tested against measurement.", "The remaining notes are on the crystal's structure and ground state.", "r²SCAN puts the magnetic metals Cr, Fe and Co too low in energy beside many of their compounds, so one that has been made can seem unstable, most of all where that element is among its competing phases.", "r²SCAN can give a metal moments that are too large, or that the real one lacks, and can choose the wrong order."], "structure": {"cell": {"a": 4.013, "c": 4.96}, "sites": [["Fe", "1a", 0, 0, 0], ["Ni", "4h", "1/3", "2/3", 0.2478], ["Rh", "1b", 0, 0, 0.5]], "relaxed_in": "r²SCAN", "starting_structure": "a calculated one from the Alexandria database"}, "values": {"unscreened_plasma_energy_of_free_electrons_eV": 4.72, "least_unscreened_plasma_energy_over_polarisations_eV": 4.5, "polarisation_of_plasmon_and_onset": "along c", "lowest_plasmon_eV": 8.94, "interband_onset_eV": null, "reflectance_percent": {"450 nm": 68, "550 nm": 66, "633 nm": 67, "650 nm": 68}, "permittivity_at_633_nm": {"ε1": -11, "ε2": 31}, "interband_ε2": {"0.5 eV": 107, "0.75 eV": 45, "1 eV": 44, "1.25 eV": 53, "1.5 eV": 51, "2 eV": 30, "3 eV": 14, "5 eV": 4.8}, "plasmonic_quality_−ε1/ε2_at_633_nm": 0.36, "colour_CIELAB": {"L*": 85, "a*": 0, "b*": -1, "C*": 1}, "sunlight_absorbed_by_an_opaque_piece_percent": 32, "daylight_through_a_10_nm_film_percent": 14, "width_of_hyperbolic_range_eV": 0.0, "absorption_of_a_small_sphere_in_water_um2_per_um3": {"400 to 700 nm": 11, "700 to 1350 nm": 3.0}, "mean_interband_ε2_from_800_to_2500_nm": 54}, "ground_state": {"method": "r²SCAN", "program": "dft", "energy_above_hull_meV_per_atom": 75, "magnetic_order": "ferromagnetic"}, "notes_on_the_results": {"notes": ["The free electrons' plasma energy is 4.72 eV (4.5 across c and 5.1 along c). The plasmon is given for light polarised along c, where the crystal conducts best. That polarisation's ε₁ first rises through zero at 0.99 eV, but with an ε₂ of 34 that is too damped to count as a plasmon. The lowest zero that is sharp, or has little loss, is the plasmon at 8.94 eV.", "Up to 8 eV, the mean ε₂ of the transitions between bands has a local peak of 120 at 0.4 eV. For light polarised along c, the ε₂ of the transitions between bands is already over 1 at 0.3 eV, the lowest energy that is looked at, so no onset is given. A clear window, in which it stays under 1 just above the plasmon, is looked for only where the plasmon lies under 5 eV.", "At 633 nm, depending on the polarisation, it reflects 69% across c and 65% along c, a contrast of 3 points by the unrounded values.", "The absorption of a small sphere of it in water has no strong, clear peak between 0.5 and 5 eV, but rises to 112 μm² per μm³ by 5 eV. The sphere's plasmon needs ε₁ near −3.5 and a small ε₂.", "From 0.85 eV to 0.99 eV, ε₁ is negative for one polarisation and positive for another. But to count as hyperbolic it has to be larger in size than ε₂ in both, and no such range is 0.05 eV wide. Within that stretch it comes nearest at 0.97 eV, where ε is 4.5 + 52i across c and −3.0 + 34i along c."]}, "run_times": {"this_property": ["r²SCAN single point with independent-particle optics (6 atoms, 1,440 k-points, 111 bands, k·p interpolation between the k-points, spin-polarised): 3.2 min on 4 vCPUs (Intel Xeon)."]}}